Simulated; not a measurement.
{"formula": "PuPd6Au", "space_group": "P4/mmm", "property": "magnetic ground state among collinear orders", "method": {"name": "r²SCAN", "program": "dft", "known_error": "On compounds of Ce, Yb and the actinides in our tests, it told rightly whether a magnet has a net moment or is an antiferromagnet in 29 of 41, and gave moments to 30 of 43 that have no magnetic order."}, "notes": ["The moments are spins alone, and a site's is that within a sphere whose radius is about 0.4 of its atom's shortest bond.", "A label such as Pd2 counts that element's sites, in the structure's order.", "The values with spin–orbit coupling rest on a further run, with no atom moved and the spins started along c. All the others leave it out. A small change in an actinide's spin doesn't show that the coupling matters little.", "A partly filled 5f shell has several states in r²SCAN, and a calculation can end in one that is up to 0.1 eV per atom above the lowest, with another gap and another ranking of the magnetic orders. In our tests, r²SCAN's volumes for metals with moments on plutonium ran from 6% too small to 10% too large.", "The moments on plutonium are the spins alone, without the orbital moment, which opposes the spin and is usually as large or larger. The real moments on plutonium, and their order, may be quite different, and in many such metals they vanish. With five 5f electrons plutonium's real moment is about 1 μB at most, and with six it is zero, so a larger spin here doesn't mean a larger real moment.", "DFT can miss strong correlation in the 5f bands of plutonium, so the real states at the Fermi level may be quite different.", "r²SCAN can give a metal moments that are too large, or that the real one lacks, and can choose the wrong order."], "caution": "Some of these results are doubtful; see the notes after them.", "structure": {"cell": {"a": 5.672, "c": 4.088}, "sites": [["Pu", "1a", 0, 0, 0], ["Pd", "2f", 0, 0.5, 0], ["Pd", "4k", 0.2507, 0.2507, 0.5], ["Au", "1c", 0.5, 0.5, 0]], "relaxed_in": "r²SCAN", "starting_structure": "a calculated one from the Alexandria database"}, "values": {"magnetic_order": "antiferromagnetic", "kind_of_order_is_decided_in_this_method": true, "net_moment_μB_per_formula_unit": 0.0, "site_moments_μB": {"Pu": [4.16, -4.16], "Pd2": [0.06, -0.06]}, "with_spin_orbit": {"sizes_of_spin_moments_μB": {"Pu": 3.88}}, "without_it_on_the_same_k_points": {"sizes_of_spin_moments_μB": {"Pu": 4.17}}, "list_of_orders": [{"order": "the ground state's order (spins opposed in none of the Pu–Pu pairs at 4.09 Å and all at 5.67 Å)", "energy_meV_per_magnetic_atom": -4.4}, {"order": "spins opposed in none of the Pu–Pu pairs at 4.09 Å and half at 5.67 Å", "energy_meV_per_magnetic_atom": -3.0}, {"order": "spins opposed in all of the Pu–Pu pairs at 4.09 Å and all at 5.67 Å", "energy_meV_per_magnetic_atom": -2.4}, {"order": "spins opposed in all of the Pu–Pu pairs at 4.09 Å and half at 5.67 Å", "energy_meV_per_magnetic_atom": -2.3}, {"order": "parallel spins", "energy_meV_per_magnetic_atom": 0}]}, "ground_state": {"method": "r²SCAN", "program": "dft", "energy_above_hull_meV_per_atom": 0}, "notes_on_the_results": {"notes": ["By their coarse meshes of k-points, the list's energies can be several meV off.", "Spins are parallel out to 4.09 Å, and opposed in all of the Pu–Pu pairs at 5.67 Å and in all at 6.99 Å. The spins form alternating (110) layers, 4.0 Å apart.", "This is the lowest state found from six collinear starts. The list's distances and energies, per Pu, are from rougher runs with fewer k-points, on the structure relaxed from parallel spins. With the full k-points, and relaxed only where that promised a gain, this state lies 7.1 meV per Pu below parallel spins. Relaxing this order promised next to no gain, so its structure is the one to which the parallel start relaxed. The list leaves out further states, from −0.1 up.", "Spin–orbit coupling takes the ground state's density of states at the Fermi level from 0.35 to 0.65 per eV per atom. So large a change may come from a sharp peak, and is then unreliable."]}}